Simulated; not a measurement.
{"formula": "RbZn4P3", "space_group": "P4/mmm", "property": "Seebeck coefficient against doping and temperature", "of": {"carriers": "holes"}, "method": {"name": "Boltzmann equation at a constant relaxation time, on HSE06's bands with spin–orbit coupling, as our own script fitted them to its levels and r²SCAN's", "program": "The DFT code and BoltzTraP2 26.3.1", "known_error": "In our tests on 16 doped crystals with gaps under 1 eV in r²SCAN, it missed 66 measured coefficients by 20 μV/K in the median, and nine in ten by under 70. Our checks add no k-points between the lines that a note describes, so a value can occasionally be off by several times what they show, above all where many bands cross near an edge, as in a supercell."}, "notes": ["Each mass is that of one parabolic band with as many holes and the same conductivity or Seebeck coefficient. Those are of the holes alone, and count the undoped crystal's own among them.", "While one sign of carrier conducts, the coefficient depends on how the relaxation time changes with energy, and not on its length. The second set of values has scattering in proportion to the density of states, which in doped crystals missed measurements by more, nearly always falling short, and sometimes had the wrong sign.", "The highest power factor is sought among the dopings of 10¹⁷ to 10²¹ per cm³ that give the coefficient the carriers' own sign, and leave the Fermi level within 0.5 eV of the gap.", "Doping only moves the Fermi level in the static crystal's bands, which is crude at 10²¹ per cm³. Phonon drag and polarons are left out, and whether the crystal can be so doped or so heated isn't calculated."], "caution": "Some of these results are doubtful; see the notes after them.", "values": {"net_doping_per_cm3": [1e+18, 1e+19, 1e+20, 1e+21], "seebeck_coefficient_microvolt_per_K": {"300 K": [583, 386, 198, 55], "600 K": [668, 470, 274, 101], "900 K": [474, 512, 319, 134]}, "seebeck_coefficient_with_scattering_by_density_of_states_microvolt_per_K": {"300 K": [502, 309, 147, 49], "600 K": [623, 428, 239, 90], "900 K": [-231, 458, 292, 120]}, "seebeck_coefficient_by_axis_microvolt_per_K": {"a": {"300 K": [583, 386, 198, 52], "600 K": [665, 467, 272, 97], "900 K": [464, 509, 316, 131]}, "c": {"300 K": [562, 368, 214, 118], "600 K": [760, 562, 371, 158], "900 K": [777, 595, 396, 180]}}, "conductivity_over_relaxation_time_1e18_per_ohm_m_s": {"300 K": [0.044, 0.44, 4.1, 32], "600 K": [0.037, 0.37, 3.6, 32], "900 K": [0.044, 0.35, 3.4, 32]}, "conductivity_over_relaxation_time_by_axis_1e18_per_ohm_m_s": {"a": {"300 K": [0.065, 0.64, 6.1, 46], "600 K": [0.055, 0.54, 5.3, 46], "900 K": [0.064, 0.5, 4.9, 45]}, "c": {"300 K": [0.0022, 0.022, 0.17, 4.2], "600 K": [0.0028, 0.028, 0.29, 4.9], "900 K": [0.0042, 0.039, 0.4, 5.5]}}, "undoped_seebeck_coefficient_microvolt_per_K": {"600 K": -381, "900 K": -253}, "undoped_seebeck_coefficient_with_scattering_by_density_of_states_microvolt_per_K": {"600 K": -816, "900 K": -561}, "undoped_seebeck_coefficient_by_axis_microvolt_per_K": {"a": {"600 K": -391, "900 K": -264}, "c": {"600 K": null, "900 K": 757}}, "undoped_conductivity_over_relaxation_time_1e18_per_ohm_m_s": {"600 K": 0.001, "900 K": 0.037}, "undoped_conductivity_over_relaxation_time_by_axis_1e18_per_ohm_m_s": {"a": {"600 K": 0.0015, "900 K": 0.055}, "c": {"600 K": null, "900 K": 0.0012}}, "undoped_carriers_of_each_sign_per_cm3": {"600 K": 7000000000000000.0, "900 K": 2.8e+17}, "fermi_level_below_the_valence_band_top_eV": {"300 K": [-0.1, -0.04, 0.03, 0.17], "600 K": [-0.27, -0.15, -0.03, 0.16], "900 K": [-0.45, -0.28, -0.09, 0.15]}, "conductivity_mass_in_electron_masses": {"300 K": [0.64, 0.65, 0.68, 0.87], "600 K": [0.76, 0.76, 0.77, 0.88], "900 K": [0.82, 0.82, 0.83, 0.89]}, "seebeck_mass_in_electron_masses": {"300 K": [2.0, 2.0, 2.0, 1.9], "600 K": [1.9, 1.9, 1.9, 1.8], "900 K": [1.8, 1.8, 1.8, 1.7]}, "highest_power_factor_over_relaxation_time_1e10_W_per_m_K2_s": {"300 K": 17, "600 K": 37, "900 K": 58}, "doping_at_that_power_factor_per_cm3": {"300 K": 2e+20, "600 K": 4e+20, "900 K": 7e+20}, "seebeck_coefficient_at_that_power_factor_microvolt_per_K": {"300 K": 160, "600 K": 158, "900 K": 159}, "gap_of_these_bands_eV": 0.96}, "structure": {"cell": {"a": 4.033, "c": 10.14}, "sites": [["Rb", "1a", 0, 0, 0], ["Zn", "4i", 0, 0.5, 0.3444], ["P", "1b", 0, 0, 0.5], ["P", "2h", 0.5, 0.5, 0.2175]], "relaxed_in": "r²SCAN", "starting_structure": "a measured one from the Crystallography Open Database"}, "ground_state": {"method": "r²SCAN", "program": "dft", "energy_above_hull_meV_per_atom": 0, "magnetic_order": "none"}, "notes_on_the_results": {"notes": ["The bands are r²SCAN's, corrected by a fit to HSE06's own levels at 50 k-points. Near the edges the fit misses a point that is left out of it by about 4 meV, on average.", "The bands have a gap of 0.96 eV, against a gap of 0.46 eV in r²SCAN with spin–orbit coupling.", "Within 0.3 eV of their top, the valence bands have maxima at Γ (one valley), at Γ (one valley, 0.03 eV lower) and at Γ (one valley, 0.12 eV lower).", "The sums count the calculated bands' states within 1.2 eV of the band edges, with BoltzTraP2's limit on the Fermi function's argument (fd._FD_XMAX) set to 60. For the second set, our script finds the mean squared velocity at each energy in bins of 0.005 meV, on up to eight randomly shifted k-meshes.", "BoltzTraP2 interpolated the bands from 834 k-points that symmetry leaves distinct, and misses further points near the edges by about 1 meV. The crystal's lattice planes lie up to 10.1 Å apart, so each k-point near a band edge was put on a line of 16 across the zone, at right angles to those planes. As a check, the sums were repeated with lines of half as many, and with a Fourier series that is smoother from one line to the next, each time with other random shifts. That changes the given tables of Seebeck coefficients and conductivities by 2% or less, with a coefficient's size taken as at least 86 μV/K and at most 500. The values along an axis are null wherever it conducts under 2% as well as the best, since the fit's errors of a few meV can exceed the bands' own dispersion along it.", "The undoped crystal's own electrons and holes change the coefficient by 10 μV/K or more up to 10¹⁸ per cm³ at 900 K, and the second set's often at heavier doping and lower temperature too. Those values hang on the gap, and on giving electrons and holes the same relaxation time.", "The undoped values hang on the gap, and the coefficient above all on the assumption that electrons and holes have the same relaxation time. At 600 K they hold only for a perfect crystal, since a real one's defects can outnumber so few carriers. At 300 K so few carriers cross the gap that they aren't given.", "The values without an axis are for grains of all orientations side by side. It can conduct under 5% as well along c as it does at best, so the coefficient there is of little use, and a few carriers of the other sign can set it.", "The remaining notes are on the crystal's structure and ground state.", "Learned potentials relaxed some other structures of this formula and put them higher, and DFT didn't calculate them, so one may still be lower.", "In r²SCAN, a gap as narrow as this crystal's is often half the real one, or less."]}, "run_times": {"this_property": ["r²SCAN+SOC single point with band energies, 5 runs (8 atoms, 100 k-points): from 6 s (bands at 14 k-points) to 15 s (bands at 117 k-points) on 16 vCPUs (AMD EPYC), summing to 48 s.", "r²SCAN+SOC single point with band energies, 2 runs (8 atoms, 100 k-points): 13 s (bands at 10 k-points) and 14 s (bands at 9 k-points) on 4 vCPUs (AMD EPYC).", "Gaussian-process model of a hybrid's correction to the bands, 3 runs: 1 s each on 4 vCPUs (Intel Xeon), summing to 3 s.", "HSE06+SOC single point with band energies, 2 runs (8 atoms, 36 k-points, light settings): 44 s (bands at 18 k-points) and 46 s (bands at 22 k-points) on 16 vCPUs (AMD EPYC).", "r²SCAN+SOC single point with band energies, 4 runs (8 atoms, 100 k-points): from 30 s (bands at 143 k-points) to 31 s (bands at 144 k-points) on 16 vCPUs (Intel Xeon), summing to 2.0 min.", "BoltzTraP2, band interpolation and Boltzmann transport, 3 runs (8 atoms, 6 bands): from 24 s (834 irreducible k-points) to 29 s (533 irreducible k-points) on 4 vCPUs (AMD EPYC), summing to 79 s.", "BoltzTraP2, band interpolation and search for valleys (8 atoms, 6 bands, 266 irreducible k-points): 11 s on 4 vCPUs (AMD EPYC).", "Together these used 77 vCPU-minutes."]}}